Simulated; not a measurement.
{"formula": "ScMgAu4", "space_group": "C2/m", "property": "orbital make-up of the electronic states", "method": {"name": "r²SCAN, with Löwdin's projections of the states", "program": "our DFT code", "known_error": "In our tests on 61 crystals, our DFT code and VASP agreed within 0.05 eV on a centre and 1 point on a share nine times in ten, but another choice of orbitals often changes a share by 10 to 60% of itself, and typically moves a centre by 0.1 eV, or by 0.3 for an early metal's d and 0.7 for a metal's p."}, "notes": ["Our DFT code projects the states on free atoms' orbitals, made orthogonal by Löwdin's method, and our own script averages over energy, so counts and shares are approximate.", "A shell's centre is the mean energy of the middle 80% of its filled states, over all its element's atoms, and its marks are the means around their 10% and 90% points. Its count includes its share of the bonds, so a formally empty shell has one too.", "Energies are from the Fermi level, and states are counted down to −12 eV, or −17 for Sc 3d. A shell may have gaps between its marks, so its centre is a mean and needn't be a level. Weight in a distant band can pull a mark far out, and the centre too.", "Densities of states are of both spins, and are converged to about 5%, except beside narrow peaks and in dips. Those at the Fermi level are averaged over about 0.1 eV, so beside a steep edge they take in its tail.", "The d shell of Sc is wide enough to take in part of the neighbours' states, so its weight in the filled states and at the Fermi level can be too high.", "These states are calculated without spin–orbit coupling, which would split Au 5d."], "caution": "Some of these results are doubtful; see the notes after them.", "structure": {"cell": {"a": 9.413, "b": 3.551, "c": 6.937, "beta": 111.18}, "sites": [["Sc", "2a", 0, 0, 0], ["Mg", "2c", 0, 0, 0.5], ["Au", "4i", 0.3367, 0, 0.1709], ["Au", "4i", 0.3389, 0, 0.6673]], "relaxed_in": "r²SCAN", "starting_structure": "a calculated one from the Alexandria database"}, "values": {"filled_shells": {"Sc 3d": {"electrons_per_atom": 1.9, "centre_eV": -2.64, "lower_mark_eV": -6.1, "upper_mark_eV": -0.2}, "Au 5d": {"electrons_per_atom": 9.7, "centre_eV": -4.71, "lower_mark_eV": -6.1, "upper_mark_eV": -3.2}}, "states_at_the_fermi_level_per_eV_per_atom": 0.4, "mean_states_per_eV_per_atom_in_ranges_from_the_fermi_level": {"−1.5 to 0 eV": 0.32, "−0.3 to 0 eV": 0.39, "0 to 0.3 eV": 0.4, "0 to 1.5 eV": 0.3}, "shares_at_the_fermi_level_percent": {"Sc 3d": 34, "Au 5d": 8, "the rest": 58}, "states_at_the_fermi_level_per_eV_per_atom_of_its_element": {"Sc 3d": 0.83, "Au 5d": 0.047}}, "ground_state": {"method": "r²SCAN", "program": "our DFT code", "energy_above_hull_meV_per_atom": 13, "magnetic_order": "none"}, "notes_on_the_results": {"notes": ["Within 1.5 eV of the Fermi level the density of states, per eV and atom and averaged over about 0.1 eV, is highest (0.45) at the upper end of that range. Within 1.5 eV of the Fermi level it is lowest (0.15) at +1.05 eV.", "The rest of the states lies in shells that aren't named, such as most elements' outer s, or in no orbital, as between the atoms. At the Fermi level it is so large that the named shells are a poor description. Most metals' empty p shells aren't projected on, so their neighbours' counts and shares take in part of that weight."]}, "run_times": {"this_property": ["Our DFT code, r²SCAN single point with density of states (6 atoms, 726 k-points, 4,000-point k-mesh for the density of states): 26 s on 16 vCPUs (AMD EPYC)."]}}